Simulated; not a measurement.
{"formula": "CdIn2O4", "space_group": "Fd-3m", "property": "relaxed structure and ground state", "method": {"name": "r²SCAN+rVV10", "program": "dft", "in_general": "The crystal is relaxed with density functional theory in a plane-wave PAW code, using r²SCAN+rVV10, with spin. That is r²SCAN, a meta-GGA functional, with the nonlocal rVV10 term for dispersion forces. DFT starts from a learned potential's guess (PET-MAD or PET-OMat) where that lies near the starting structure, and from the starting structure too where the guess goes far. A few collinear magnetic orders are tried wherever a moment survives, and the relaxation keeps the starting symmetry unless such an order lowers it. All this is at 0 K, for perfectly ordered crystals, without zero-point energy, spin–orbit coupling or a Hubbard U.", "caveats": ["It is calculated as a normal spinel, with all the Cd on the tetrahedral sites. Real samples can be partly inverted."]}, "values": {"volume_Å3_per_atom": 13.78, "density_g_per_cm3": 6.99, "formation_energy_eV_per_atom": -1.746, "cohesive_energy_eV_per_atom": 4.32, "band_gap_eV": 1.56, "least_direct_gap_eV": 1.62, "magnetic_order": "none"}, "structure": {"origin_choice": 2, "cell": {"a": 9.172}, "sites": [["Cd", "8a", 0.125, 0.125, 0.125], ["In", "16d", 0.5, 0.5, 0.5], ["O", "32e", 0.263, 0.263, 0.263]], "relaxed_in": "r²SCAN+rVV10", "starting_structure": "a measured one from the Crystallography Open Database", "before_relaxation": {"space_group": "Fd-3m", "origin_choice": 2, "cell": {"a": 9.166}, "sites": [["Cd", "8a", 0.125, 0.125, 0.125], ["In", "16d", 0.5, 0.5, 0.5], ["O", "32e", 0.26, 0.26, 0.26]]}}, "measured": ["Measured at an unlisted temperature: a = 9.166 Å (Zeitschrift für Kristallographie 140, 410, 1974; COD 8104161). The relaxed volume is 0.2% larger. In the measured cell, the relaxed fractional coordinates put every atom within 0.05 Å of its measured place."], "notes_on_the_results": {"notes": ["Relaxed CdIn₂O₄: space group Fd-3m, 14 atoms in the primitive cell, 13.78 Å³ per atom, 6.99 g/cm³", "Neighbours: Cd has 4 O at 2.19 Å [CdO₄ tetrahedron]. In has 6 O at 2.18 Å [InO₆ octahedron, angles 84 to 96°]. O has 3 In at 2.18 Å and 1 Cd at 2.19 Å. The shortest In–In distance is 3.24 Å, Cd–In 3.80 Å and Cd–Cd 3.97 Å.", "Formation energy: −1.746 eV per atom, from hcp Cd (space group P6_3/mmc), fcc In (space group Fm-3m) and O₂ molecules.", "Magnetism: no moments survive from a start with parallel spins.", "Band gap (r²SCAN+rVV10): 1.56 eV, indirect, from L to Γ. The least direct gap is 1.62 eV, at Γ."]}, "run_times": {"this_calculation": ["r²SCAN+rVV10 single point, 2 runs (14 atoms): 6 s (6×6×6 k-mesh) and 11 s (4×4×4 k-mesh, spin-polarised) on 4 vCPUs.", "r²SCAN+rVV10 relaxation (14 atoms, 4×4×4 k-mesh, 4 steps): 13 s on 4 vCPUs (Intel Xeon).", "r²SCAN+rVV10 single point with band energies, 2 runs (14 atoms, 4×4×4 k-mesh): 6 s (bands at 32 k-points) and 12 s (bands at 16 k-points) on 4 vCPUs.", "Together these used 3.2 vCPU-minutes."]}}